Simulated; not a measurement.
{"formula": "CaAu4Ga2Sn", "space_group": "R-3m", "property": "relaxed structure and formation energy", "method": {"name": "r²SCAN", "program": "dft", "known_error": "On alloys and other crystals with few anions or none in our tests, it missed measured formation enthalpies by 0.05 eV per atom and volumes by 1.5% on average. Its competing phases and elements may have used any of our builds. Put on one zero, their energies agreed within 0.13 meV per atom in nine of ten, but about one magnetic run in fifty ended in another state."}, "notes": ["A learned potential took the relaxation's first steps, and DFT finished it. No distortion of lower symmetry was looked for, except any that an order of spins or orbitals brings, so the crystal may be unstable against one.", "The values with spin–orbit coupling rest on a further run, with no atom moved. All the others leave it out.", "The hull is built from a list of measured and predicted phases of these elements, in the same method. Most of those were relaxed by a learned potential and then loosely by DFT, which in a few left the potential's cell as it was.", "In our tests the cohesive energies of 22 transition metals missed by 0.4 eV per atom on average, and a compound carries its elements' errors in proportion.", "The states at the Fermi level are averaged over about 0.1 eV.", "A label such as Au1 counts that element's sites, in the structure's order.", "The formation energy is relative to fcc Ca, fcc Au, α-Ga and grey Sn.", "Our list of phases has no other structure of this formula, so none was compared.", "r²SCAN puts grey tin, the reference for Sn, about 0.1 eV per atom too far below white tin, the metal (against the real difference in Mehl et al., arXiv:2010.07168). So a metal's formation energy can be about 0.1 eV too high for each Sn atom, as our fit to measured intermetallics also finds, with a wide scatter. That changes its energy above the hull only where elemental Sn is a competing phase."], "values": {"formation_energy_eV_per_atom": -0.363, "energy_above_hull_meV_per_atom": 84, "cohesive_energy_eV_per_atom": 3.45, "band_gap_eV": 0.0, "states_at_fermi_level_per_eV_per_atom": 0.28, "unenhanced_sommerfeld_coefficient_mJ_per_K2_per_mol_of_atoms": 0.66, "density_g_per_cm3": 10.87, "volume_Å3_per_atom": 20.74, "magnetic_order": "none", "formation_energy_with_spin_orbit_eV_per_atom": -0.368, "band_gap_with_spin_orbit_eV": 0.0, "states_at_fermi_level_with_spin_orbit_per_eV_per_atom": 0.29, "dimensions_of_bonding": 3, "is_polar": false, "nearest_neighbours_Å": {"Au–Ga": 2.54, "Au–Sn": 2.9, "Ca–Au": 3.15}, "neighbours": {"Ca": "6 Au at 3.15 Å and 6 Ga at 3.41 Å", "Au1": "3 Ga at 2.82 Å, 3 Sn at 2.90 Å and 3 Au at 3.04 Å", "Au2": "3 Ga at 2.54 Å, 3 Au at 3.04 Å, 3 Ca at 3.15 Å and 1 Sn at 3.18 Å", "Ga": "6 Au (3 at 2.54 and 3 at 2.82 Å) and 3 Ca at 3.41 Å", "Sn": "8 Au (6 at 2.90 and 2 at 3.18 Å)"}, "shortest_distances_of_other_pairs_Å": {"Ga–Sn": 3.74}, "lowest_mixture_of_other_formulas": [{"formula": "CaAu3Ga", "space_group": "Pa-3", "share_of_atoms": 0.521, "formation_energy_eV_per_atom": -0.614, "structure_is_from": "the Materials Project"}, {"formula": "Au2Ga2Sn", "space_group": "P6_3/mmc", "share_of_atoms": 0.365, "formation_energy_eV_per_atom": -0.197, "structure_is_by_analogy": true}, {"formula": "CaAuSn", "space_group": "Pnma", "share_of_atoms": 0.062, "formation_energy_eV_per_atom": -0.802, "structure_is_from": "the Materials Project"}, {"formula": "Au2Sn3", "space_group": "Pnma", "share_of_atoms": 0.052, "formation_energy_eV_per_atom": -0.115, "structure_is_from": "our own calculations"}], "energy_above_that_mixture_meV_per_atom": 84}, "structure": {"cell": {"a": 4.337, "c": 30.563}, "sites": [["Ca", "3a", 0, 0, 0], ["Au", "6c", 0, 0, 0.1187], ["Au", "6c", 0, 0, 0.3958], ["Ga", "6c", 0, 0, 0.2574], ["Sn", "3b", 0, 0, 0.5]], "relaxed_in": "r²SCAN", "before_relaxation": {"source": "a calculated one from the Alexandria database", "space_group": "R-3m", "cell": {"a": 4.424, "c": 30.203}, "sites": [["Ca", "3a", 0, 0, 0], ["Au", "6c", 0, 0, 0.1175], ["Au", "6c", 0, 0, 0.3945], ["Ga", "6c", 0, 0, 0.259], ["Sn", "3b", 0, 0, 0.5]]}}, "notes_on_the_results": {"notes": ["No lower state came from starting with parallel spins."]}, "run_times": {"relaxation_and_ground_state": ["The learned potential PET-MAD, first guess at the structure, which DFT may not use (8 atoms): 9 s on 4 vCPUs (AMD EPYC).", "r²SCAN single point, 5 runs (8 atoms): from 9 s (64 k-points, spin-polarised) to 23 s (675 k-points) on 4 vCPUs (AMD EPYC), summing to 66 s.", "r²SCAN relaxation, 2 runs (8 atoms): 10 s (675 k-points, 4 steps) and 13 s (338 k-points, 6 steps) on 16 vCPUs (AMD EPYC).", "r²SCAN single point with band energies (8 atoms, 338 k-points, bands at 156 k-points): 11 s on 16 vCPUs (AMD EPYC).", "r²SCAN single point with density of states (8 atoms, 121 k-points, 968-point k-mesh for the density of states): 19 s on 4 vCPUs (AMD EPYC).", "r²SCAN+SOC single point with density of states (8 atoms, 121 k-points, 968-point k-mesh for the density of states): 23 s on 16 vCPUs (AMD EPYC).", "Together these used 21 vCPU-minutes."]}}